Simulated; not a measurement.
{"formula": "Nb2Co5GaB2", "space_group": "P4/mbm", "property": "magnetic ground state among collinear orders", "method": {"name": "r²SCAN", "program": "dft", "known_error": "On metals of V to Ni other than oxides and halides in our tests, it told rightly whether a magnet has a net moment or is an antiferromagnet in 82 of 96, made strong magnets' net moments 14% too large on average, and gave moments to 13 of 22 that have no magnetic order. Its competing phases and elements may have used any of our builds. Put on one zero, their energies agreed within 0.13 meV per atom in nine of ten, but about one magnetic run in fifty ended in another state."}, "notes": ["The moments are spins alone, and a site's is that within a sphere whose radius is about 0.4 of its atom's shortest bond.", "A label such as Co1 counts that element's sites, in the structure's order.", "The polarisation is averaged over about 0.1 eV.", "Moments that are too large can reverse the polarisation's sign, as they do in iron.", "r²SCAN puts the magnetic metals Cr, Fe and Co too low in energy beside many of their compounds, so one that has been made can seem unstable, most of all where that element is among its competing phases.", "In our tests r²SCAN made most magnetic metals' net moments too large, a few by over half. A weak moment can be several times too large, and even a large one may not be real."], "caution": "Some of these results are doubtful; see the notes after them.", "structure": {"cell": {"a": 8.73, "c": 2.878}, "sites": [["Nb", "4g", 0.178, 0.678, 0], ["Co", "2c", 0, 0.5, 0.5], ["Co", "8j", 0.0665, 0.2216, 0.5], ["Ga", "2a", 0, 0, 0], ["B", "4g", 0.3797, 0.8797, 0]], "relaxed_in": "r²SCAN", "starting_structure": "a calculated one from the Alexandria database"}, "values": {"magnetic_order": "ferromagnetic", "kind_of_order_is_decided_in_this_method": false, "net_moment_μB_per_formula_unit": 4.18, "magnetisation_T": 0.44, "site_moments_μB": {"Nb": 0.12, "Co1": 0.74, "Co2": 0.9, "B": -0.04}, "spin_polarisation_at_fermi_level_percent": 50, "list_of_orders": [{"order": "parallel spins", "energy_meV_per_magnetic_atom": 0}, {"order": "spins opposed in none of the Co1–Co2 pairs at 2.50 Å, all of the Co1–Co1 pairs at 2.88 Å and none at 6.17 Å", "energy_meV_per_magnetic_atom": 3.8}, {"order": "spins opposed in 3/8 of the Co1–Co2 pairs at 2.50 Å, none of the Co1–Co1 pairs at 2.88 Å and none at 6.17 Å", "energy_meV_per_magnetic_atom": 28}, {"order": "spins opposed in all of the Co1–Co2 pairs at 2.50 Å, none of the Co1–Co1 pairs at 2.88 Å and all at 6.17 Å", "energy_meV_per_magnetic_atom": 47}]}, "ground_state": {"method": "r²SCAN", "program": "dft", "energy_above_hull_meV_per_atom": 24}, "notes_on_the_results": {"notes": ["By their coarse meshes of k-points, the list's energies can be several meV off.", "The magnetic order is undecided, since the lowest states are too close to rank with confidence. One of them has opposed spins and no net moment, and the values are for another.", "This is the lowest state found from 79 collinear starts. The list's distances and energies, per Co, are from rougher runs with fewer k-points, on the structure relaxed from parallel spins. With the two compared states relaxed and with the full k-points, the best other state lies 2.2 meV per Co higher. The list leaves out further states, from +29 up."]}}